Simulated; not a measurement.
{"formula": "Rb2TcF6", "space_group": "P-3m1", "property": "altermagnetism and spin splitting", "method": {"name": "r²SCAN", "program": "dft", "known_error": "Its classing of a given order agreed with a second analysis for all 137 antiferromagnets in our tests, so it is as sure as the calculated order and structure."}, "notes": ["These values belong to the calculated collinear order, which may well not be the real one, and another order would have others.", "The remaining notes are on the crystal's structure and ground state.", "r²SCAN can choose the wrong magnetic order, or give one to a crystal that really has none."], "caution": "The crystal's structure or ground state is in some doubt; see the notes after the results.", "structure": {"cell": {"a": 5.981, "c": 4.759}, "sites": [["Rb", "2d", "1/3", "2/3", 0.2944], ["Tc", "1a", 0, 0, 0], ["F", "6i", 0.157, 0.843, 0.776]], "relaxed_in": "r²SCAN", "starting_structure": "a measured one from the Crystallography Open Database"}, "values": {"is_altermagnet": false, "largest_spin_moment_within_a_sphere_μB": 1.73}, "ground_state": {"method": "r²SCAN", "program": "dft", "energy_above_hull_meV_per_atom": 0, "magnetic_order": "antiferromagnetic"}, "notes_on_the_results": {"notes": ["In the calculated order, spins are opposed in all of the Tc–Tc pairs at 4.76 Å and in 2/3 at 5.98 Å. The real crystal's pattern can be another.", "It isn't an altermagnet, since a translation takes one spin's atoms to the other's, which makes the two spins' bands the same at every k-point. None of the orders that were searched is one.", "The remaining notes are on the crystal's structure and ground state.", "Without a U, the gap in r²SCAN of a compound with moments on an open d shell can be several times too narrow."]}}